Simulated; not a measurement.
{"formula": "NaI", "space_group": "Fm-3m", "property": "the optical frequencies, with the atoms that move in each", "method": {"name": "lattice dynamics at Γ, starting from the crystal as relaxed in r²SCAN", "program": "our DFT code", "run_in": "r²SCAN", "as_run": ["Our DFT code calculated the vibrations at Γ by perturbation theory in r²SCAN, for the relaxed crystal."], "in_general": "The harmonic frequencies at the zone centre of the primitive cell are calculated in the ground state's own method and magnetic order, for a metal or an insulator. They leave out the longitudinal shift, anharmonicity and the rest of the zone, so they can't show that a crystal is stable. Against 15 or more crystals' measurements, r²SCAN's and HSE06's highest frequency was typically 2 or 3% off, more if soft. Our DFT code gives the force constants, or VASP the forces on displaced atoms, from which our own scripts take them. The scripts impose the crystal's symmetry and the acoustic sum rule, and find the modes."}, "notes": ["Our DFT code calculated the vibrations at Γ by perturbation theory in r²SCAN, for the relaxed crystal."], "structure": {"cell": {"a": 6.461}, "sites": [["Na", "4a", 0, 0, 0], ["I", "4b", 0.5, 0.5, 0.5]], "relaxed_in": "r²SCAN", "starting_structure": "a measured one from the Crystallography Open Database"}, "values": {"lowest_optical_vibration_at_Γ_in_cm⁻¹": 116, "highest_vibration_at_Γ_without_the_longitudinal_shift_in_cm⁻¹": 116}, "notes_on_the_results": {"notes": ["Optical vibrations at Γ in cm⁻¹: 116 (×3). Its kinetic energy is 85% Na and 15% I. In a polar crystal these are the transverse frequencies.", "Each element's frequency in cm⁻¹, if one of its atoms moved in every primitive cell, all in step, with the other atoms held, as a root mean square over sites and directions: Na 107 and I 45. The root mean square of all the frequencies at Γ, with the three acoustic ones as zero, is 82 cm⁻¹."]}, "run_times": {"this_calculation": ["Our DFT code, r²SCAN DFPT Γ-point phonons with their ground state (2 atoms, 5×5×5 k-mesh): 13 s on 4 vCPUs (Intel Xeon)."]}}